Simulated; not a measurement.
{"formula": "La3LuSe6", "space_group": "Pnnm", "property": "the band gap in the modified Becke–Johnson potential, a semilocal stand-in for a hybrid", "method": {"name": "the mBJ potential, starting from the crystal as relaxed in r²SCAN+rVV10", "program": "VASP 6.6.1", "run_in": "mBJ", "in_general": "Tran and Blaha's potential (2009) is made for gaps. It is self-consistent on the ground state's structure and magnetic order, without spin–orbit coupling. In our tests against measured gaps, it erred by 0.2 eV without bias for 29 common s–p semiconductors, where r²SCAN was 0.55 too low. mBJ averaged 0.7 too low for wide-gap insulators, 0.4 for empty d shells and 1.3 for copper(I). Open d shells can be far off. VASP gives the potential and its levels, and our own scripts find the band edges.", "caveats": ["The authors of mBJ fitted its two parameters to the measured band gaps of 23 solids, and this crystal may have been among them."]}, "values": {"band_gap_in_mBJ_in_eV": 1.09, "excess_of_the_least_direct_gap_over_the_band_gap_in_mBJ_in_eV": 0}, "structure": {"cell": {"a": 14.684, "b": 17.66, "c": 4.166}, "sites": [["La", "4g", 0.2483, 0.1003, 0], ["La", "4g", 0.3191, 0.8492, 0], ["La", "4g", 0.4512, 0.2817, 0], ["Lu", "2a", 0, 0, 0], ["Lu", "2c", 0, 0.5, 0], ["Se", "4g", 0.1039, 0.2458, 0], ["Se", "4g", 0.1248, 0.89, 0], ["Se", "4g", 0.1865, 0.71, 0], ["Se", "4g", 0.187, 0.4772, 0], ["Se", "4g", 0.4091, 0.5774, 0], ["Se", "4g", 0.4767, 0.1046, 0]], "relaxed_in": "r²SCAN+rVV10", "starting_structure": "a measured one from the Crystallography Open Database"}, "notes_on_the_results": {"notes": ["Band gap in mBJ, by VASP, on the structure that r²SCAN+rVV10 gave: 1.09 eV, direct, at Γ.", "The potential's strength c, which follows from the cell's mean of |∇ρ|/ρ, is 1.23. Becke and Johnson's own potential has c = 1.", "Band gap in r²SCAN+rVV10 itself, by our DFT code in the ground state: 0.68 eV, direct, at Γ."]}, "run_times": {"this_calculation": ["VASP, mBJ ground state and band-edge search (40 atoms, 16 k-points): 7.3 h on 16 vCPUs (Intel Xeon)."]}}